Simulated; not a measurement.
{"formula": "TlBa2NpO6", "space_group": "C2/m", "property": "effective masses", "method": {"name": "r²SCAN without spin–orbit coupling or phonons, as the bare bands' conductivity masses, averaged over each edge's carriers at 300 K", "program": "The DFT code and BoltzTraP2 26.3.1"}, "notes": ["A carrier's mass is the harmonic mean over directions.", "The distance to the next band is the least at one k-point, among the states within 0.1 eV of the edge.", "Values are capped at 50 mₑ. A heavier mass is only rough, and the interpolation's noise can make it far too light.", "In reality an actinide's 5f bands are much changed by spin–orbit coupling and by correlation, which are left out, so the figures for any edge that is made of them are only a rough guide.", "Coordinates of k are in the reciprocal axes of the conventional cell.", "The remaining notes are on the crystal's structure and ground state.", "Where empty 5f levels set the gap, that in r²SCAN can be far narrower than a hybrid functional's, and we haven't tested it against measurement.", "With spin–orbit coupling a gap in r²SCAN is usually too narrow, so it needn't be nearer the real one than the gap without."], "caution": "Some of these results are doubtful; see the notes after them.", "structure": {"cell": {"a": 10.899, "b": 6.211, "c": 6.478, "beta": 123.06}, "sites": [["Tl", "2a", 0, 0, 0], ["Ba", "4i", 0.2474, 0, 0.7302], ["Np", "2d", 0, 0.5, 0.5], ["O", "4i", 0.3016, 0, 0.1839], ["O", "8j", 0.0723, 0.2748, 0.3653]], "relaxed_in": "r²SCAN", "starting_structure": "a calculated one from the Alexandria database"}, "values": {"electron_mass_mₑ": "over 50", "electron_masses_by_direction_mₑ": {"at 4° from the normal to the bc plane": "over 50", "along b": "over 50", "at 4° from c": "over 50"}, "electron_density_of_states_mass_mₑ": "over 50", "conduction_bottom_at": "zone-boundary point k = (0.5, 0.5, −0.5)", "distance_to_the_next_conduction_band_eV": 0.73, "hole_mass_mₑ": 2.4, "hole_masses_by_direction_mₑ": {"along b": 1.7, "at 5° from the normal to the ab plane": 1.8, "at 5° from a": 8.7}, "hole_density_of_states_mass_mₑ": 4.1, "effective_density_of_valence_states_at_300_K_per_cm3": 2.1e+20, "valence_top_at": "near k = (0.55, 0, −0.37)", "distance_to_the_next_valence_band_eV": 0.77}, "ground_state": {"method": "r²SCAN", "program": "dft", "energy_above_hull_meV_per_atom": 84, "magnetic_order": "none"}, "notes_on_the_results": {"notes": ["The conduction band comes within 0.02 eV of its bottom at a point near k = (0.55, 0, −0.37) too.", "Electrons, whose edge lies at the zone-boundary point k = (0.5, 0.5, −0.5): 2700 mₑ at 4° from the normal to the bc plane, 5900 along b and 8300 at 4° from c, with a harmonic mean of 4600. Their band comes within 0.02 eV of that edge at a point near k = (0.55, 0, −0.37), where the gap counts as direct. Their density-of-states mass, with all bands and valleys, is 52 mₑ. At the edge's own wavevector, the next band lies 0.88 eV higher. Among the states within 0.1 eV of the edge, that vertical distance falls to about 0.73 eV.", "HSE06 puts the valence top at Γ, so the holes' masses may differ from these.", "The gap of these bands, 0.73 eV, is well under HSE06's with spin–orbit coupling, 1.95, so their edges may be other states than the real ones, or have other shapes."], "on_the_method": {"known_error": "We have no test on bands as narrow as its electrons', whose masses depend strongly on the functional, and whose real carriers often hop as small polarons."}}, "run_times": {"this_property": ["r²SCAN single point with band energies, 5 runs (10 atoms, 5×5×5 k-mesh): from 9 s (bands at 86 k-points) to 16 s (bands at 287 k-points) on 16 vCPUs (Intel Xeon), summing to 62 s.", "r²SCAN single point with band energies (10 atoms, 5×5×5 k-mesh, bands at 2 k-points): 18 s on 4 vCPUs (Intel Xeon).", "BoltzTraP2, band interpolation and Boltzmann transport (10 atoms, 2 bands, 428 irreducible k-points): 5 s on 4 vCPUs (Intel Xeon).", "Together these used 18 vCPU-minutes."]}}